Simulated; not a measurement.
{"formula": "SrLa2O4", "space_group": "Cmcm", "property": "lattice thermal conductivity", "of": {"temperature_K": 300}, "method": {"name": "harmonic phonons by finite displacements in r²SCAN", "program": "Our DFT code for the forces and phonopy 4.13 for the interpolation, with our own scripts for the force constants and sums", "known_error": "In our tests of r²SCAN, 11 of 136 crystals with a measured structure had an imaginary mode, and in 7 crystals whose lowest mode was at 20i to 73i cm⁻¹, VASP's lay within 9 cm⁻¹ of it."}, "notes": ["The remaining notes are on the crystal's structure and ground state.", "The gap in r²SCAN is typically 20 to 30% too narrow, by our tests."], "caution": "Some of these results are doubtful; see the notes after them.", "structure": {"cell": {"a": 3.558, "b": 11.897, "c": 11.508}, "sites": [["Sr", "4c", 0, 0.113, 0.25], ["La", "8f", 0, 0.3682, 0.075], ["O", "4a", 0, 0, 0], ["O", "4c", 0, 0.4705, 0.25], ["O", "8f", 0, 0.2667, 0.6112]], "relaxed_in": "r²SCAN", "starting_structure": "a calculated one from the Materials Project"}, "values": {"conductivity_W_per_m_K": null}, "ground_state": {"method": "r²SCAN", "program": "our DFT code", "energy_above_hull_meV_per_atom": 78, "magnetic_order": "none"}, "notes_on_the_results": {"notes": ["No conductivity was calculated, since the Boltzmann equation needs every phonon to be real.", "There are imaginary modes at 1 of the 6 wavevectors that were calculated. The lowest calculated mode is 34i cm⁻¹ at Γ. It has 38% of its kinetic energy on O, 34% on La and 28% on Sr. O moves furthest. So the crystal would distort at 0 K, unless zero-point motion prevents it. Heat can make such a structure stable, which harmonic phonons can't show.", "The remaining notes are on the crystal's structure and ground state.", "Another structure of this formula, one from the Materials Project in space group Pnma, lies 35 meV per atom below the crystal."]}, "run_times": {"this_property": ["Our DFT code, r²SCAN single point, 17 runs (14 atoms, 64 k-points): 22 to 32 s each on 4 vCPUs (AMD EPYC), summing to 6.8 min.", "Our DFT code, r²SCAN single point, 46 runs (28 atoms, 32 k-points): 11 to 19 s each on 16 vCPUs (AMD EPYC), summing to 11 min.", "Our DFT code, r²SCAN DFPT permittivity and Born charges with their ground state (14 atoms, 48 k-points, further k-points of its own for the field's response): 17 s on 16 vCPUs (AMD EPYC).", "phonopy, phonon spectrum and thermal properties from given force constants (14 atoms): 3 s on 4 vCPUs (AMD EPYC).", "phonopy, phonon density of states from given force constants (14 atoms): 2 s on 4 vCPUs (AMD EPYC).", "Together these used 3.6 vCPU-hours."]}}